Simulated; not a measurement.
{"about": "The threshold displacement energy is the least kinetic energy that one atom of a crystal has to be given for a defect to be left behind. It decides which ions and electrons damage the crystal in plasma etching, ion implantation and electron microscopy, and it depends strongly on the direction of the kick.", "case": "P, bonded to 4 Ga, in GaP (zinc blende structure), kicked in one direction (random direction 6, along [0.17 −1 0.01], 48° from pointing at a bonded neighbour)", "series": ["Displacing P, bonded to 4 Ga, in GaP (zinc blende structure), as the kick's direction (indexed in cubic axes) changes", "Displacing an atom X, bonded to 4 A, in crystals AX of the zinc blende structure, with the kick's direction fixed (random direction 6, along [0.17 −1 0.01], 48° from pointing at a bonded neighbour), as the crystal changes"], "method": "Born–Oppenheimer molecular dynamics in r²SCAN, in VASP (plane waves to 300 eV, the PAW files Ga, P, one mean-value k-point, no spin, and Gaussian smearing of 0.1 eV), in a cell of 144 atoms at the lattice constants of r²SCAN. One atom of the relaxed crystal is given the kick, and our own velocity Verlet integrator moves the atoms on VASP's forces. Friction on the half of the atoms that lie farthest from the kick stands in for the rest of the crystal. A trajectory ends once every atom is back on a site of its own element, though not necessarily its first one, or once the damage has stopped changing. What is left is then relaxed, and counts as damage if an atom is still out of place and the cell lies over 0.5 eV above the perfect one. The kick is raised in strides of 20%, or more while no atom gets far, and the first stride that leaves damage is halved. Where an atom first went over 1.8 bonds and came back, at under two thirds of the threshold, the kicks 9.5% on either side are tried too.", "limits": "The nuclei are classical and start at rest, with no thermal or zero-point motion, which would blur the threshold. The electrons stay in their lowest state without spin, so excited states and doping play no part. The cell as a whole is neutral, though a vacancy and an interstitial in it can take opposite charges. Damage counts as lasting if it's still there at the end, however small the barrier to its healing, so much of it may not survive at room temperature. A stronger kick doesn't always leave more damage, and a narrow window of damage can be missed between the kicks that were tried, or below them.", "tests_of_the_method": "The cell's size, the friction and the rules for ending a trajectory were tested without DFT, on 180 thresholds in eight classical models of Si, diamond, SiC, GaN, CdTe, quartz and MgO, against longer runs in cells of about 4,000 atoms with no friction, and with the damage relaxed in both. Of the thresholds for any damage, 60% were the same and 86% within 20%, but 8% differed by over a factor of 1.5, and those for a vacancy and an interstitial did about as well. In the same models a search in steps of 9.5% found a lower window of damage in a tenth of the cases, a median 30% lower. The PAW files' errors at short range are from two free atoms' energy in r²SCAN, in VASP at 400 eV, less that with all electrons, in PySCF. Of 24 relaxed vacancy–interstitial pairs that were drawn at random (in Al2O3, AlN, GaAs, Ge, MgO, Si3N4, SiC, SiGe, SiO2), and run for 0.5 ps at about 250 K, 24 lasted. ", "lab_check": "In tetrahedral semiconductors this method passed its check against measurements. It sets r²SCAN's least threshold for a vacancy and an interstitial, over 10 to 16 directions, against one study's least threshold for each atom, as measured by irradiation with electrons: Si in Si, 10.4 against 12.9 eV (−19%, Loferski and Rappaport, Phys. Rev. 111, 432 (1958)); Ge in Ge, 9.52 against 14.5 eV (−34%, Loferski and Rappaport, Phys. Rev. 111, 432 (1958)); C in diamond, 31.1 against 35 eV (−11%, Phys. Rev. B 14, 3690 (1976)); C in SiC (3C), 18 against 21 eV (−14%, Limoge, C. R. Physique 9, 370 (2008)); As in GaAs, 10.4 against 10 eV (+4%, Barry et al., IEEE Trans. Nucl. Sci. 37, 1726 (1990)); P in InP, 10.4 against 8 eV (+30%, Massarani and Bourgoin, Phys. Rev. B 34, 2470 (1986)); Ga in GaN, 23.7 against 19 eV (+25%, IEEE Trans. Nucl. Sci. (2002)). The median error is 19%, against a pass mark of 25%. Of the 13 pairs whose measured values differ by a factor of 1.5 or more, 11 are in the right order, against a mark of 80%, and the error in their log ratios is 32% of those ratios' size, against a mark of 50%. Our rule for an empty site was changed after InP's first results had been seen. That is 7 of the 14 atoms that were planned, and the rest were left out for their cost and their little use in chips. Indium in InP wasn't among them, as its two measurements disagree (3 to 4 eV, and 6.7), but our 10.4 eV is at least 55% over both, and with 6.7 the pairs' order would just miss its mark. Our damage may be among any element and has to last only a picosecond or less, whereas a measurement is put down to one element, and sees only defects that last far longer.", "crystal_in_r²SCAN": {"name": "GaP (zinc blende structure)", "axes_in_which_directions_are_indexed_Å": {"a": [5.467, 0.0, 0.0], "b": [0.0, 5.467, 0.0], "c": [0.0, 0.0, 5.467]}, "volume_per_atom_Å³": 20.42, "masses_Da": {"Ga": 69.72, "P": 30.97}, "shortest_distance_between_the_supercell's_images_Å": 15.9, "the_struck_atom's_bonds_Å": {"Ga": [2.37, 2.37, 2.37, 2.37]}, "the_struck_atom's_Bader_charge": -0.8, "mean_Bader_charges": {"Ga": 0.8, "P": -0.8}}, "direction": {"name": "random direction 6, along [0.17 −1 0.01], 48° from pointing at a bonded neighbour", "unit_vector": [0.166, -0.986, 0.014], "atoms_near_its_line": [{"element": "Ga", "ahead_Å": 1.1, "aside_Å": 2.09}, {"element": "Ga", "ahead_Å": 1.59, "aside_Å": 1.75}, {"element": "P", "ahead_Å": 3.15, "aside_Å": 2.24}, {"element": "Ga", "ahead_Å": 4.25, "aside_Å": 1.57}]}, "threshold_displacement_energy_in_r²SCAN": {"for_any_lasting_damage": {"eV": 16.4, "between_eV": [15.7, 17.2]}, "for_a_vacancy_and_an_interstitial": {"eV": 16.4, "between_eV": [15.7, 17.2]}, "about": "Each is the middle of the two kicks that it lies between. The second needs an empty site: one that is left over when as many sites as possible are each given an atom of their own, within 0.8 of their shortest bond, or 0.65 for an atom of another element that has a nearer site. The second is usually sought up to three times the first, or 153 eV. The first also counts switched bonds and swapped atoms, if they cost over 0.5 eV. Either counts damage among any of the crystal's elements, and not only the struck one."}, "kicks_tried_in_r²SCAN": [{"kick_eV": 6.91, "outcome": "no damage: the crystal healed", "farthest_move_of_the_struck_atom_Å": 1.38, "most_kinetic_energy_of_another_atom_eV": 1.0, "fs": 124, "steps": 36, "drift_in_energy_as_percent_of_the_kick": -0.1}, {"kick_eV": 9.95, "outcome": "no damage: the crystal healed", "farthest_move_of_the_struck_atom_Å": 2.21, "most_kinetic_energy_of_another_atom_eV": 1.6, "fs": 174, "steps": 54, "drift_in_energy_as_percent_of_the_kick": 0.3}, {"kick_eV": 11.9, "outcome": "no damage: the crystal healed", "farthest_move_of_the_struck_atom_Å": 2.7, "most_kinetic_energy_of_another_atom_eV": 1.5, "fs": 286, "steps": 81, "drift_in_energy_as_percent_of_the_kick": 0.6}, {"kick_eV": 14.3, "outcome": "no damage: the crystal healed", "farthest_move_of_the_struck_atom_Å": 3.41, "most_kinetic_energy_of_another_atom_eV": 1.5, "fs": 370, "steps": 104, "drift_in_energy_as_percent_of_the_kick": 0.4}, {"kick_eV": 15.7, "outcome": "no damage: the crystal healed", "farthest_move_of_the_struck_atom_Å": 3.9, "most_kinetic_energy_of_another_atom_eV": 2.3, "fs": 364, "steps": 108, "drift_in_energy_as_percent_of_the_kick": -1.4}, {"kick_eV": 17.2, "outcome": "damage (empty sites: 1 P; atoms between sites or sharing one: 2 P)", "farthest_move_of_the_struck_atom_Å": 6.53, "most_kinetic_energy_of_another_atom_eV": 1.8, "stored_energy_eV": 7.84, "fs": 633, "steps": 156, "drift_in_energy_as_percent_of_the_kick": 0.7}], "course_of_the_weakest_damaging_kick_in_r²SCAN": {"kick_eV": 17.2, "columns": ["fs", "the struck atom's distance from its site, Å", "its kinetic energy, eV", "the cell's potential energy, eV"], "rows": [[4.38, 0.45, 15.93, 1.27], [5.51, 0.56, 15.26, 1.93], [7.85, 0.78, 13.66, 3.5], [11.63, 1.11, 11.22, 5.7], [17.23, 1.55, 9.35, 6.84], [26.35, 2.21, 8.08, 7.55], [38.73, 2.97, 3.97, 11.63], [57.15, 3.53, 2.8, 11.01], [88.67, 4.37, 1.36, 12.69], [130.3, 5.23, 1.32, 12.67], [197.57, 6.22, 0.42, 12.15], [288.86, 6.38, 0.34, 12.11], [435.99, 5.67, 0.02, 12.15]], "highest_potential_energy": {"eV": 13.01, "as_percent_of_the_kick": 76, "fs": 172.8, "the_struck_atom's_distance_from_its_site_Å": 5.92}, "most_kinetic_energy_of_another_atom": {"element": "Ga", "eV": 1.79, "fs": 51.8}, "closest_approaches_Å": {"Ga–Ga": 2.52, "Ga–P": 1.85, "P–P": 1.81}, "error_of_the_PAW_files_for_two_free_atoms_that_close_as_percent_of_the_kick": {"Ga–P": 0.8, "P–P": -0.4}}, "what_it_leaves_in_r²SCAN": {"kick_eV": 17.2, "the_struck_atom_ends": "sharing a site of P with an atom of P, 6.0 Å from its start", "empty_sites": [{"element": "P", "from_the_struck_atom's_site_Å": 0.0}], "atoms_out_of_place": 2, "those_atoms": [{"atom": "the struck P (number 1)", "moved_Å": 6.0, "nearest_site": "P", "from_that_site_Å": 1.16, "from_the_nearest_empty_site_or_its_periodic_image_Å": 6.0, "shares_that_site_with_number": 101, "neighbours_Å": [["P", 2.11], ["Ga", 2.26], ["Ga", 2.29]]}, {"atom": "another P (number 101)", "moved_Å": 1.13, "nearest_site": "P", "from_that_site_Å": 1.13, "from_the_nearest_empty_site_or_its_periodic_image_Å": 6.01, "shares_that_site_with_number": 1, "neighbours_Å": [["P", 2.11], ["Ga", 2.26], ["Ga", 2.29]]}], "atoms_that_took_a_like_atom's_site": 0, "stored_energy_eV": 7.84, "stored_as_percent_of_the_kick": 46}, "energies_by_method": {"about": "Single points in VASP, without spin, on the r²SCAN structures from the kick of 17.2 eV, each less the perfect cell's energy in the same method. They show how far the methods agree on the energies behind the threshold, and aren't thresholds themselves.", "potential_energy_of_its_highest_frame": {"r²SCAN": {"eV": 13.01}, "PBEsol": {"eV": 11.71, "percent_over_r²SCAN": -10.0}, "RPBE": {"eV": 12.22, "percent_over_r²SCAN": -6.0}, "HSE06": {"eV": 13.16, "percent_over_r²SCAN": 1.2}, "with_other_settings": {"r²SCAN on four k-points": {"eV": 12.92, "percent_over_r²SCAN": -0.7}}, "the_methods_agree_on_its_sign": true}, "energy_stored_in_the_relaxed_damage": {"r²SCAN": {"eV": 7.84}, "PBEsol": {"eV": 6.92, "percent_over_r²SCAN": -11.7}, "RPBE": {"eV": 7.26, "percent_over_r²SCAN": -7.4}, "HSE06": {"eV": 7.83, "percent_over_r²SCAN": -0.1}, "with_other_settings": {"r²SCAN on four k-points": {"eV": 7.72, "percent_over_r²SCAN": -1.5}}, "the_methods_agree_on_its_sign": true}, "spin": "In r²SCAN, a start from parallel moments on the atoms around the damage finds no lower state with spin."}, "projectiles_from_r²SCAN's_threshold_for_any_damage": {"about": "The least energy with which each could hand a free atom of this element 16.4 eV, in one head-on collision. These aren't a real ion's thresholds: it loses energy on its way in and pushes on several atoms at once, but in a compound can hand on more by way of another element's atom.", "ions_eV": {"H": 134.0, "He": 40.5, "B": 21.4, "F": 17.4, "Ar": 16.7, "As": 19.8, "Xe": 26.5}, "electron_keV": 194.0}, "structures": {"about": "Lengths are in Å, positions are Cartesian, and atoms are counted from 0.", "primitive_cell": {"symbols": ["Ga", "P"], "cell": [[0.0, 2.7334, 2.7334], [2.7334, 0.0, 2.7334], [2.7334, 2.7334, 0.0]], "positions": [[5.4668, 5.4668, 5.4668], [1.3667, 1.3667, 1.3667]]}, "struck_atom_of_the_primitive_cell": 1, "supercell_in_primitive_vectors": [[-5, 2, 2], [-2, 5, -1], [2, 1, -5]], "struck_atom_of_the_supercell": {"number": 1, "starts_at": [15.034, -9.567, -1.367]}, "supercell_after_the_kick_of_17.2_eV": {"symbols": ["Ga", "P", "Ga", "P", "Ga", "P", "Ga", "P", "Ga", "P", "Ga", "P", "Ga", "P", "Ga", "P", "Ga", "P", "Ga", "P", "Ga", "P", "Ga", "P", "Ga", "P", "Ga", "P", "Ga", "P", "Ga", "P", "Ga", "P", "Ga", "P", "Ga", "P", "Ga", "P", "Ga", "P", "Ga", "P", "Ga", "P", "Ga", "P", "Ga", "P", "Ga", "P", "Ga", "P", "Ga", "P", "Ga", "P", "Ga", "P", "Ga", "P", "Ga", "P", "Ga", "P", "Ga", "P", "Ga", "P", "Ga", "P", "Ga", "P", "Ga", "P", "Ga", "P", "Ga", "P", "Ga", "P", "Ga", "P", "Ga", "P", "Ga", "P", "Ga", "P", "Ga", "P", "Ga", "P", "Ga", "P", "Ga", "P", "Ga", "P", "Ga", "P", "Ga", "P", "Ga", "P", "Ga", "P", "Ga", "P", "Ga", "P", "Ga", "P", "Ga", "P", "Ga", "P", "Ga", "P", "Ga", "P", "Ga", "P", "Ga", "P", "Ga", "P", "Ga", "P", "Ga", "P", "Ga", "P", "Ga", "P", "Ga", "P", "Ga", "P", "Ga", "P", "Ga", "P"], "cell": [[10.9336, -8.2002, -8.2002], [10.9336, -8.2002, 8.2002], [-10.9336, -8.2002, 8.2002]], "positions": [[19.16, -5.48, 2.73], [14.51, -15.48, -0.43], [19.17, -8.2, 5.45], [15.05, -12.18, 1.4], [19.16, -10.93, 8.19], [15.03, -15.02, 4.09], [21.93, -8.17, 8.19], [17.77, -12.29, 4.11], [19.21, -13.67, 10.84], [15.03, -17.77, 6.83], [13.68, -2.67, -0.01], [9.6, -6.85, -4.05], [13.64, -5.45, 2.76], [9.58, -9.58, -1.37], [16.41, -2.85, 2.84], [12.34, -6.84, -1.4], [13.65, -8.2, 5.48], [9.57, -12.3, 1.39], [16.42, -5.53, 5.49], [12.28, -9.6, 1.4], [13.65, -10.92, 8.18], [9.51, -15.04, 4.17], [16.42, -8.2, 8.19], [12.28, -12.28, 4.13], [19.16, -5.47, 8.2], [15.04, -9.54, 4.14], [13.67, -13.63, 10.93], [9.55, -17.78, 6.83], [16.38, -10.91, 10.87], [12.3, -15.03, 6.84], [19.17, -8.19, 10.91], [15.03, -12.29, 6.83], [13.64, -16.47, 13.33], [9.54, -20.5, 9.56], [10.94, -2.72, 2.74], [6.83, -6.83, -1.37], [8.14, -8.17, 5.48], [4.11, -12.38, 1.29], [10.91, -5.47, 5.47], [6.84, -9.58, 1.33], [13.66, -2.75, 5.5], [9.62, -6.84, 1.29], [8.18, -10.91, 8.21], [4.08, -15.03, 4.07], [10.9, -8.2, 8.22], [6.82, -12.28, 4.12], [13.65, -5.53, 8.17], [9.53, -9.56, 4.12], [16.41, -2.75, 8.17], [12.28, -6.84, 4.1], [11.0, -10.94, 10.99], [6.79, -15.04, 6.87], [13.65, -8.23, 10.93], [9.55, -12.3, 6.86], [16.43, -5.45, 10.91], [12.27, -9.55, 6.84], [10.97, -13.65, 13.68], [6.71, -17.81, 9.45], [13.91, -10.85, 13.91], [9.54, -15.05, 9.52], [5.57, -5.36, 5.22], [1.36, -9.59, 1.35], [8.2, -2.77, 5.48], [4.1, -6.82, 1.37], [10.93, -0.01, 5.49], [6.85, -4.09, 1.34], [5.5, -8.27, 8.53], [1.36, -12.32, 4.08], [8.16, -5.45, 8.19], [4.1, -9.72, 3.92], [10.92, -2.75, 8.2], [6.93, -6.82, 3.95], [8.24, -8.22, 10.99], [4.1, -12.27, 6.83], [10.91, -5.48, 10.93], [6.78, -9.51, 6.91], [13.66, -2.85, 10.82], [9.53, -6.82, 6.84], [8.22, -10.95, 13.67], [4.12, -15.02, 9.6], [10.97, -8.24, 13.67], [6.85, -12.32, 9.59], [13.7, -5.43, 13.66], [9.59, -9.59, 9.62], [10.93, -10.96, 16.39], [6.85, -15.06, 12.29], [5.64, 0.15, 5.27], [1.37, -4.09, 1.35], [8.16, 2.75, 5.49], [4.09, -1.34, 1.33], [2.62, -5.35, 8.45], [-1.39, -9.58, 4.05], [5.21, -2.65, 7.95], [1.29, -6.8, 4.0], [8.16, -0.04, 8.2], [4.09, -3.99, 4.07], [2.72, -8.22, 10.96], [-1.34, -12.3, 6.81], [5.47, -5.43, 10.93], [1.42, -9.51, 6.76], [8.14, -2.73, 10.88], [4.61, -7.28, 5.93], [10.89, -0.01, 10.88], [6.76, -4.08, 6.81], [5.46, -8.2, 13.66], [1.38, -12.28, 9.55], [8.21, -5.47, 13.67], [4.1, -9.72, 9.74], [10.95, -2.71, 13.65], [6.91, -6.81, 9.67], [8.2, -8.21, 16.37], [4.09, -12.38, 12.38], [10.97, -5.45, 16.38], [6.84, -9.59, 12.32], [8.19, -10.93, 19.13], [4.1, -15.08, 15.03], [5.45, 5.53, 5.47], [1.35, 1.35, 1.38], [2.56, 0.15, 8.4], [-1.34, -4.11, 4.11], [5.44, 2.77, 8.21], [1.49, -1.4, 4.22], [-0.08, -5.46, 11.04], [-4.07, -9.56, 6.83], [2.75, -2.71, 11.0], [-1.33, -6.83, 6.83], [5.49, -0.03, 10.93], [1.43, -4.08, 6.86], [2.73, -5.46, 13.67], [-1.33, -9.56, 9.55], [5.48, -2.72, 13.68], [1.26, -6.82, 9.72], [2.74, -8.2, 16.41], [-1.37, -12.3, 12.28], [5.47, -5.46, 16.4], [1.36, -9.58, 12.34], [5.48, -8.22, 19.1], [1.35, -12.33, 15.04], [-0.04, 0.01, 10.95], [-4.08, -4.13, 6.82], [-0.03, -2.72, 13.68], [-4.08, -6.84, 9.56], [-0.01, -5.47, 16.4], [-4.08, -9.6, 12.26]]}}, "run_times": ["r²SCAN relaxation of the crystal's own cell in VASP (2 atoms): 31 s on 16 vCPUs (AMD EPYC).", "r²SCAN relaxation in VASP (144 atoms): 185 s on 32 vCPUs (AMD EPYC).", "a leg of a r²SCAN trajectory in VASP, 7 runs (144 atoms): 1,109 to 3,625 s each on 32 vCPUs (AMD EPYC, Intel Xeon).", "r²SCAN relaxation after a trajectory, in VASP (144 atoms): 338 s on 32 vCPUs (AMD EPYC).", "single points in VASP (r²SCAN, PBEsol, RPBE), 3 runs (144 atoms): 99 to 201 s each on 32 vCPUs (AMD EPYC, Intel Xeon).", "single point in VASP (r²SCAN), 4 runs (144 atoms): 166 to 288 s each on 32 vCPUs (AMD EPYC, Intel Xeon).", "single points in VASP (r²SCAN, HSE06), 3 runs (144 atoms): 915 to 1,195 s each on 32 vCPUs (AMD EPYC, Intel Xeon).", "r²SCAN single point in VASP, with Bader's charges by critic2 (144 atoms): 121 s on 32 vCPUs (AMD EPYC)."]}